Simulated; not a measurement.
{"formula": "FeGaTeO6", "space_group": "P-31c", "property": "Bader charges", "method": {"name": "r²SCAN+U (U = 2.5 eV on Fe), with Bader's analysis of the density", "program": "our DFT code", "known_error": "In our tests on over 100 crystals, our DFT code's and VASP's mean charges of an element differed by 0.01 e in the median, and by about 0.3 e at most, in perchlorates, where our DFT code's match a calculation with all the electrons."}, "notes": ["A Bader charge is not an oxidation state: in a salt it's usually smaller, and in an alloy it also counts how the atoms share the space.", "Our own script averages the atoms' charges, and gives any maximum of the density on a bond between two like atoms of a non-metal or metalloid to those atoms.", "The values leave out spin–orbit coupling.", "The remaining notes are on the crystal's structure and ground state.", "In our tests on oxides, the gap in r²SCAN with a U missed measured ones by 0.5 eV on average, and was about as often too wide as too narrow.", "r²SCAN+U can choose the wrong magnetic order, or give one to a crystal that really has none."], "structure": {"cell": {"a": 5.005, "c": 8.782}, "sites": [["Fe", "2b", 0, 0, 0], ["Ga", "2c", "1/3", "2/3", 0.25], ["Te", "2d", "2/3", "1/3", 0.25], ["O", "12i", 0.0073, 0.3476, 0.6303]], "relaxed_in": "r²SCAN+U (U = 2.5 eV on Fe)", "starting_structure": "a calculated one from the Alexandria database"}, "values": {"mean_charges_e": {"Fe": 2.03, "Ga": 2.02, "Te": 3.44, "O": -1.25}, "mean_basin_volumes_Å3": {"Fe": 8.0, "Ga": 6.8, "Te": 8.3, "O": 12.0}}, "ground_state": {"method": "r²SCAN+U", "program": "our DFT code", "energy_above_hull_meV_per_atom": 71, "magnetic_order": "antiferromagnetic"}, "run_times": {"this_property": ["Our DFT code, r²SCAN+U single point with Bader charges (18 atoms, 320 k-points, spin-polarised): 26 s on 16 vCPUs (AMD EPYC)."]}}